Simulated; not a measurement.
{"formula": "AlTaW2O8", "space_group": "P2/c", "property": "relaxed structure and formation energy", "method": {"name": "r²SCAN+U (U = 3 eV on W)", "program": "dft", "known_error": "On oxides and halides with a U in our tests, it missed measured formation enthalpies by 0.03 eV per atom and volumes by 1% on average. Its competing phases and elements may have used any of our builds. Put on one zero, their energies agreed within 0.13 meV per atom in nine of ten, but about one magnetic run in fifty ended in another state."}, "notes": ["The values with spin–orbit coupling rest on a further run, with no atom moved and the spins started along c. All the others leave it out.", "The hull is built from a list of measured and predicted phases of these elements, in the same method. Most of those were relaxed by a learned potential and then loosely by DFT, which in a few left the potential's cell as it was.", "The energies of the metals with a U, and of O₂, F₂ and Cl₂, each have a shift that is fitted to measured formation enthalpies.", "A label such as O1 counts that element's sites, in the structure's order.", "The formation energy is relative to fcc Al, bcc Ta, W's fitted energy and O₂'s fitted energy.", "The formation energy isn't corrected for spin–orbit coupling.", "The gap in r²SCAN+U may be too narrow, but a U on Mo or W can also open a gap in a crystal that is really a metal.", "The magnetic orders were compared without spin–orbit coupling, which is strong on W, and can change which is lowest.", "r²SCAN+U can choose the wrong magnetic order, or give one to a crystal that really has none."], "caution": "Some of these results are doubtful; see the notes after them.", "structure": {"cell": {"a": 5.075, "b": 5.56, "c": 10.633, "beta": 119.67}, "sites": [["Al", "2e", 0, 0.1653, 0.25], ["Ta", "2f", 0.5, 0.8631, 0.25], ["W", "4g", 0.2423, 0.3507, 0.9976], ["O", "4g", 0.0223, 0.3799, 0.1205], ["O", "4g", 0.0512, 0.1028, 0.6372], ["O", "4g", 0.4288, 0.133, 0.3581], ["O", "4g", 0.4809, 0.3679, 0.8815]], "relaxed_in": "r²SCAN+U (U = 3 eV on W)", "before_relaxation": {"source": "a calculated one from the Alexandria database", "space_group": "P2/c", "cell": {"a": 5.203, "b": 5.621, "c": 10.685, "beta": 119.09}, "sites": [["Al", "2e", 0, 0.1695, 0.25], ["Ta", "2f", 0.5, 0.858, 0.25], ["W", "4g", 0.2428, 0.3383, 0.9978], ["O", "4g", 0.0193, 0.3852, 0.1183], ["O", "4g", 0.0611, 0.0973, 0.6399], ["O", "4g", 0.424, 0.126, 0.3572], ["O", "4g", 0.4858, 0.3742, 0.8837]]}}, "values": {"formation_energy_eV_per_atom": -2.594, "energy_above_hull_meV_per_atom": 53, "band_gap_eV": 1.78, "gap_is_direct": false, "least_direct_gap_eV": 1.82, "density_g_per_cm3": 8.96, "volume_Å3_per_atom": 10.86, "magnetic_order": "antiferromagnetic", "kind_of_order_is_decided_in_this_method": true, "net_moment_μB_per_formula_unit": 0.0, "band_gap_with_spin_orbit_eV": 1.74, "dimensions_of_bonding": 3, "is_polar": false, "nearest_neighbours_Å": {"Al–O": 1.87, "Ta–O": 1.94, "W–O": 1.99}, "neighbours": {"Al": "6 O (2 at 1.87, 2 at 1.90 and 2 at 2.01 Å) [AlO₆ octahedron, angles 81 to 101°]", "Ta": "6 O (2 at 1.94, 2 at 1.99 and 2 at 2.03 Å) [TaO₆ octahedron, angles 78 to 97°]", "W": "6 O at 1.99 to 2.12 Å [WO₆ octahedron, angles 82 to 100°]", "O1": "1 Al at 1.87 Å and 2 W at 1.99 and 2.10 Å", "O2 and O3": "1 Ta at 1.99 to 2.03 Å, 1 Al at 1.90 to 2.01 Å and 1 W at 2.02 Å", "O4": "1 Ta at 1.94 Å and 2 W at 2.07 and 2.12 Å"}, "shortest_distances_of_other_pairs_Å": {"W–W": 2.99, "Al–Ta": 3.04, "Al–W": 3.53, "Ta–W": 3.57}, "lowest_mixture_of_other_formulas": [{"formula": "WO2", "space_group": "P4_2/mnm", "share_of_atoms": 0.5, "formation_energy_eV_per_atom": -1.988, "structure_is_from": "the Materials Project"}, {"formula": "AlTaO4", "space_group": "Pbcn", "share_of_atoms": 0.5, "formation_energy_eV_per_atom": -3.307, "structure_is_from": "the Materials Project"}], "energy_above_that_mixture_meV_per_atom": 53}, "notes_on_the_results": {"notes": ["DFT reaches this structure both by itself and after a learned potential has taken the relaxation's first steps. No distortion of lower symmetry was looked for, except any that an order of spins or orbitals brings, so the crystal may be unstable against one.", "Through its 6 O, Al shares edges with 2 Ta, and corners with 8 W. Through its 6 O, Ta shares edges with 2 Al, and corners with 8 W. Through its 6 O, W shares edges with 2 W, and corners with 4 Al and 4 Ta.", "Learned potentials relaxed some other structures of this formula and put them higher, and DFT didn't calculate them, so one may still be lower.", "Occupations of the d shells' natural orbitals, out of 1 for each spin, with U = 3 eV on W: W, majority 0.96 × 2, 0.34, 0.30, 0.24 and minority 0.31, 0.29, 0.20, 0.15, 0.14.", "The electrons with a U may settle in several states, and this is the lowest that a search found in this cell.", "The band gap is indirect, from the zone-boundary point k = (0.5, 0, −1) to Γ. The least direct gap lies at Γ. Here k is in the reciprocal axes of the conventional cell.", "A U works against bonds between atoms of Mo or W, and favours moments in their place. In our tests the U stretched the Mo–Mo pairs of four halides 0.6 to 0.7 Å beyond their measured lengths, which r²SCAN alone missed by 0.2 to 0.3. It stretched two other crystals' by 0.2, and left several as they were. In this crystal, atoms of Mo or W have moments, and their polyhedra share edges or faces. Not all such neighbours really bond. But if these do, their moments, their couplings and the gap may be false, and a form with shorter bonds may be more stable. An oxide may also seem much more stable than it is: of 36 with such moments, the U lowered the energy above the hull in 28, and by over 100 meV per atom in 11."]}, "run_times": {"relaxation_and_ground_state": ["The learned potential PET-MAD, first guess at the structure, which DFT may not use (24 atoms): 17 s on 4 vCPUs (AMD EPYC).", "r²SCAN+U single point, 15 runs (24 atoms): from 15 s (36 k-points, light settings) to 34 s (24 k-points, spin-polarised, light settings) on 4 vCPUs (AMD EPYC), summing to 6.3 min.", "r²SCAN+U single point, 49 runs: from 9 s (24 atoms, 36 k-points, spin-polarised, light settings) to 63 s (48 atoms, 96 k-points, spin-polarised) on 16 vCPUs (AMD EPYC), summing to 18 min.", "r²SCAN+U relaxation, 9 runs: from 15 s (24 atoms, 36 k-points, spin-polarised, 4 steps) to 66 s (48 atoms, 3×3×3 k-mesh, spin-polarised, 10 steps) on 16 vCPUs (AMD EPYC), summing to 4.8 min.", "r²SCAN+U search for the lowest filling of the orbitals, 3 runs (24 atoms, 12 k-points, spin-polarised, light settings): 24 s to 4.8 min each on 4 vCPUs (AMD EPYC), summing to 8.1 min.", "r²SCAN+U single point (24 atoms, 72 k-points, spin-polarised, light settings): 78 s on 16 vCPUs (AMD EPYC).", "r²SCAN+U single point with band energies, 3 runs (24 atoms, spin-polarised): from 9 s (24 k-points, bands at 15 k-points) to 60 s (150 k-points, bands at 90 k-points) on 16 vCPUs (AMD EPYC), summing to 1.7 min.", "r²SCAN+U+SOC single point with band energies (24 atoms, 24 k-points, bands at 15 k-points): 36 s on 16 vCPUs (AMD EPYC).", "Together these used 7.9 vCPU-hours."]}}